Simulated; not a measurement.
{"material": "amorphous Si₅₇B₃₁Al₁₂ oxynitride with 15% N", "nominal_atomic_percent": {"Al": 4.51, "B": 11.65, "N": 9.36, "O": 53.05, "Si": 21.42}, "how_its_cells_were_made": "The learned potential PET-MAD-S 1.6 cooled 6 melts of about 99 atoms (starting temperature 4100 to 4500 K) at 110 to 120 K/ps, with its pressure corrected to DFT's, to 45% of their starting temperature, and then to 300 K in a few ps. VASP, in r²SCAN+rVV10 without spin, then relaxed each glass's atoms and volume at 0 K. Springs kept the hot anions from pairing. So fast a quench leaves more disorder than a real glass has, and the composition may really crystallise or unmix.", "cell": "Number 1 of 6. One cell's values scatter about the glass's.", "atoms_in_the_cell": {"Al": 4, "B": 11, "N": 9, "O": 51, "Si": 21}, "structure": {"method": "A learned potential's quench, last relaxed in r²SCAN+rVV10 by our DFT code.", "cubic_cell_side_angstrom": 10.907, "positions_angstrom": {"Al": [[5.81, 4.65, 8.33], [10.64, 6.98, 4.25], [7.06, 3.41, 5.65], [3.48, 1.72, 5.79]], "B": [[10.17, 0.16, 3.37], [6.78, 9.06, 10.75], [5.58, 0.08, 6.74], [2.73, 9.48, 8.79], [2.39, 3.06, 7.24], [8.27, 1.27, 2.11], [3.93, 4.99, 10.15], [6.21, 7.24, 1.5], [1.05, 1.64, 4.23], [4.85, 2.69, 10.28], [7.97, 3.61, 2.23]], "N": [[9.14, 1.15, 3.26], [1.37, 10.1, 8.38], [4.62, 0.31, 5.7], [8.29, 6.74, 7.31], [4.07, 3.76, 10.85], [3.32, 8.25, 8.81], [3.49, 10.7, 9.19], [7.24, 2.37, 2.14], [4.25, 5.41, 8.84]], "O": [[0.8, 7.87, 3.31], [6.29, 4.87, 6.61], [0.88, 4.21, 10.23], [8.24, 8.53, 5.39], [0.49, 0.4, 3.95], [7.34, 4.8, 2.32], [1.61, 1.72, 9.81], [9.35, 3.59, 2.41], [3.23, 6.11, 10.76], [7.87, 1.62, 9.54], [0.23, 2.75, 4.24], [5.96, 7.52, 6.21], [7.31, 5.93, 4.67], [8.94, 6.55, 10.15], [7.35, 4.93, 9.05], [3.45, 9.93, 3.43], [6.57, 10.05, 6.66], [6.04, 8.08, 0.44], [1.42, 9.7, 1.58], [5.64, 0.83, 7.9], [2.36, 1.73, 4.5], [6.09, 10.13, 10.25], [2.97, 5.04, 2.1], [5.87, 9.26, 4.24], [5.51, 0.63, 3.11], [3.48, 3.36, 6.53], [9.93, 0.06, 9.48], [7.32, 2.59, 7.14], [9.72, 9.29, 7.42], [7.28, 7.33, 2.33], [2.32, 1.6, 7.34], [8.51, 0.58, 0.94], [5.63, 2.99, 9.13], [1.57, 6.16, 8.66], [9.47, 6.18, 3.34], [10.24, 2.21, 0.0], [3.94, 10.12, 0.88], [10.2, 7.95, 1.17], [10.54, 7.29, 5.89], [4.36, 2.81, 2.4], [4.86, 1.45, 10.77], [1.34, 3.76, 7.68], [3.11, 7.8, 1.89], [5.86, 2.86, 4.52], [8.14, 8.98, 10.61], [8.63, 3.41, 4.93], [5.21, 6.31, 1.71], [9.96, 9.83, 2.83], [10.04, 4.98, 8.39], [1.83, 2.77, 1.27], [10.59, 8.45, 9.66]], "Si": [[6.75, 1.88, 8.42], [9.57, 2.76, 3.81], [10.66, 9.73, 8.69], [3.62, 6.38, 1.47], [8.66, 5.79, 8.74], [3.07, 6.7, 8.99], [0.7, 4.81, 8.73], [0.17, 8.84, 2.2], [5.75, 2.23, 3.04], [2.98, 9.43, 1.96], [4.8, 10.49, 4.13], [2.13, 0.67, 8.72], [7.9, 6.07, 3.17], [6.65, 8.86, 5.59], [3.27, 3.54, 1.5], [7.0, 6.3, 6.22], [9.43, 7.99, 10.67], [4.6, 10.76, 10.46], [0.87, 2.71, 10.84], [9.13, 1.09, 10.43], [9.26, 7.99, 6.58]]}}, "density": {"method": "The volume that VASP's r²SCAN+rVV10 gave after the learned potential's quench.", "known_error": "It was 4% from the measured density (root mean square) in 45 oxide glasses and dense films.", "g_per_cm3": 2.25}, "thermal_conductivity": {"method": "Calculated by the harmonic theory of Allen and Feldman, in r²SCAN+rVV10 without spin, by our plane-wave PAW DFT code. That relaxed the cell's atoms again at its volume, to 0.003 eV/Å, and found its force constants by perturbation theory, at 500 eV and Γ. They were interpolated to 4×4×4 wavevectors, with the long-ranged forces of the Born charges. A mode's diffusivity sums its couplings to the others by the heat flux, and we gave that sum's delta function a Gaussian's standard deviation of 1.8 meV, which is four spacings of the lower half of the modes. The modes have Bose–Einstein statistics, and the structure is frozen at every temperature. Anharmonicity, the long free paths of sound waves, any electrons' heat and a film's interfaces are left out.", "known_error": "It usually reads low, and it failed its check on films. For about 55 bulk oxide glasses at room temperature, it gave a median 0.8 of the measured value, and 0.65 to 1.1 for eight in ten. About a quarter of those were measured as diffusivities, which we multiplied by our own heat capacities. For 19 oxide and nitride films the median was 0.8 too, but that range was 0.5 to 1.6, and it predicted the changes between one laboratory's films no better than assuming none. In–Zn and In–Ga–Zn oxides read 0.45 to 0.75, and no oxide of Hf or Zr could be checked. Other temperatures are nearly unchecked, and the cold values can be much lower still, as Si₃N₄'s was at 100 K.", "at_300_k_w_per_m_k": 0.906, "along_x_y_and_z_at_300_k_w_per_m_k": [0.939, 0.993, 0.786], "by_temperature_w_per_m_k": {"100 K": 0.444, "150 K": 0.62, "200 K": 0.745, "250 K": 0.837, "300 K": 0.906, "400 K": 1.0, "500 K": 1.06, "600 K": 1.1}}, "dielectric_response": {"method": "Perturbation theory in r²SCAN+rVV10 by our DFT code, on a shifted 2×2×2 mesh, with the ions' part from the harmonic modes at Γ. One soft mode can dominate that part in a cell.", "known_error": "These weren't themselves checked against measurements. In 356 oxide cells both constants were a median 2% above those of a method in VASP, whose static constant erred by about 25% against measured oxides. That one was 1.6 to 1.8 times too high for five of nine films with much La or Zr, and only 0.4 to 0.6 of the four highest measured constants, those of Nb₂O₅, SrTa₂O₆, LaLuO₃ and a bismuth borate.", "electronic_dielectric_constant": 2.38, "static_dielectric_constant": 4.47, "mean_born_charges_e": {"Al": 2.67, "B": 2.06, "N": -1.91, "O": -1.65, "Si": 3.24}}, "run_times": ["r²SCAN+rVV10 relaxation, perturbation theory with a field and Allen–Feldman sums in our DFT code (96 atoms): 333 s on 16 vCPUs (AMD EPYC)."]}